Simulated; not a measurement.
{"formula": "LiClO4·3H2O", "space_group": "P6_3mc", "property": "surface energy and band edges", "of": {"face": "(1 0 -1 1)", "terminations": ["2 H, with 2 O at 0.63 Å beneath it as cut", "LiH2, with 3 O at 0.55 Å beneath it as cut"]}, "method": {"name": "r²SCAN+rVV10 on a slab", "program": "dft"}, "notes": ["The cut isn't flat, but goes round some atoms.", "The slab's two sides differ, so its energy and stress are their means, and any pair of numbers is in the order of the terminations.", "The slab is bare and stoichiometric. A learned potential (PET-OMat) chose its cut.", "The remaining notes are on the crystal's structure and ground state.", "The gap in r²SCAN+rVV10 is typically 20 to 30% too narrow, by our tests."], "caution": "Some of these results are doubtful; see the notes after them.", "values": {"mean_surface_energy_J_per_m2": null, "ionisation_energy_eV": null, "electron_affinity_eV": null}, "structure": {"cell": {"a": 7.566, "c": 5.254}, "sites": [["Li", "2a", 0, 0, 0], ["H", "12d", 0.0653, 0.3345, 0.2561], ["Cl", "2b", "1/3", "2/3", 0.7268], ["O", "2b", "1/3", "2/3", 0.4525], ["O", "6c", 0.1227, 0.8773, 0.2499], ["O", "6c", 0.4375, 0.5625, 0.8218]], "relaxed_in": "r²SCAN+rVV10", "starting_structure": "a measured one from the Crystallography Open Database", "slab": {"atoms": 150, "thickness_A": 20.5, "surface_cell": {"a": 7.57, "b": 9.21, "gamma": 65.8}}}, "ground_state": {"method": "r²SCAN+rVV10", "program": "dft", "energy_above_hull_meV_per_atom": 9, "magnetic_order": "none"}, "notes_on_the_results": {"notes": ["Those differ slightly, which adds to the error of any difference between the runs, and can by itself fail a check.", "As cut, the slab has an electric field inside, from a polar cut or from charge that passes between its sides, and it wasn't relaxed. Another termination of this face needn't have one. Such a field tilts a slab's levels, and makes its energy depend on its thickness. So its figures are unreliable, and none is given as a value.", "The cut breaks 4.7 Li–O (2.08 Å) bonds per nm², besides 6.3 H···O (1.98 Å) hydrogen bonds, for the two new faces together.", "The remaining notes are on the crystal's structure and ground state.", "Its volume ends 7% smaller than in the measured structure from which it began. The calculation leaves out thermal and zero-point expansion."], "on_the_method": {"known_error": "None applies, since it gives no value."}}, "run_times": {"this_property": ["The learned potential PET-OMat, first guess at the structure, which DFT may not use (30 atoms): 11 s on 4 vCPUs (AMD EPYC).", "The learned potential PET-OMat, screening and relaxations of candidate slabs, 6 runs: from 3.1 min (at most 128 atoms, 1 face) to 9.7 min (at most 200 atoms, 5 faces) on 16 vCPUs (AMD EPYC), summing to 35 min.", "r²SCAN+rVV10 relaxation in a fixed cell, 6 runs (cell with vacuum): from 25 s (60 atoms, 12 k-points, 7 steps) to 69 s (90 atoms, 8 k-points, 13 steps) on 16 vCPUs (Intel Xeon), summing to 4.6 min.", "r²SCAN+rVV10 single point, 15 runs: from 14 s (90 atoms, 3 k-points, cell with vacuum) to 4.5 min (150 atoms, 64 k-points, cell with vacuum) on 16 vCPUs, summing to 16 min.", "r²SCAN+rVV10 single point, 7 runs: from 12 s (30 atoms, 45 k-points) to 36 s (60 atoms, 6 k-points, cell with vacuum) on 4 vCPUs (Intel Xeon), summing to 3.3 min.", "r²SCAN+rVV10 single point with band energies, 3 runs (cell with vacuum): from 42 s (90 atoms, 12 k-points, bands at 22 k-points) to 88 s (150 atoms, 8 k-points, bands at 18 k-points) on 16 vCPUs, summing to 3.4 min.", "r²SCAN+rVV10 single point with band energies (30 atoms, 36 k-points, bands at 1 k-point): 14 s on 4 vCPUs (Intel Xeon).", "HSE06 single point, 4 runs: from 11 s (30 atoms, 36 k-points) to 68 s (90 atoms, 3 k-points, cell with vacuum) on 16 vCPUs, summing to 2.6 min.", "r²SCAN+rVV10 single point, 2 runs (150 atoms, cell with vacuum): 5.4 min (9 k-points) and 21 min (64 k-points) on 16 vCPUs (Intel Xeon).", "Together these used 24 vCPU-hours.", "These runs were for 8 cuts of its faces together."]}}